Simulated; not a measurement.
{"conductor": "TiSi2 (C54)", "space_group": "Fddd", "boundary": "(131) twin boundary", "disorientation_deg": 67, "guest": "C in place of Si", "series": ["The resistance that guests add to the (131) twin boundary of TiSi2 (C54)", "The resistance that C adds to conductors' grain boundaries"], "method": "Landauer transmission at zero bias between two semi-infinite perfect crystals, from plane-wave PAW DFT in our DFT code, in r²SCAN, PBEsol and LAK (the meta-GGA of Lebeda, Aschebrock and Kümmel), all on one structure. The junction's potential comes from a slab of 132 atoms, with about 15 Å or more of each crystal, k-points that span 38 Å or more, a Gaussian smearing of 0.1 eV and no search for lower electronic states. Each crystal's potential comes from a bulk run of its own. The plane waves fade out smoothly around 390 eV in r²SCAN, 390 eV in PBEsol and 570 eV in LAK. The conductance per area, G, is averaged over the electrons' energies at 300 K, with the atoms at rest, and is summed over 775 inequivalent k-points in r²SCAN, which the program refined. With G₁ and G₂ the perfect crystals' ballistic conductances, the specific resistance is 1/G − (1/G₁ + 1/G₂)/2, a formula that takes the arriving electrons' directions to be randomised. 1 fΩ m² is 10⁻¹⁵ Ω m². Those sizes and methods are of the cell with 2.74 guests per nm². The clean boundary has the same cutoffs, in its own repeat.", "structure_found_by": "The clean boundary is flat, ordered and at 0 K. 1,175 trials on interatomic potentials, ranked by the learned potential PET-MAD, proposed its forms, at the crystal's own composition. r²SCAN relaxed the best in a periodic bicrystal, whose boundaries are about 14 Å apart, and this is the lowest that ended soundly, or the simplest that ties with it. It was then set between two perfect crystals at r²SCAN's lattice, which were held at the offset of that bicrystal's grains, and r²SCAN relaxed the 21 Å between them again, in a slab with about 7 Å or more of each. At 1.37 guests per nm², a learned potential proposed the guest's sites, r²SCAN relaxed 8 of them, and the lowest sound one was taken. Each denser cell starts from that site in a smaller repeat, with no new search, so it needn't be the lowest form at its coverage, and whether it would form wasn't calculated. Every cell was relaxed as a bicrystal with guests at one of its two boundaries, whose grains could part and slide, and then between perfect crystals as the clean one was. The guests are an ordered array, and not a random one. The dilute guest had no moment over 0.1 μB, so no cell has spin.", "tests": "On 15 ordered grain boundaries in 11 conductors, 25 Å of each crystal in the slab changed the resistance by at most 0.5%. Relaxing a region about 10 Å thicker around each of those boundaries changed its resistance by at most 2%. As a second code, SIESTA with TBtrans repeated 200 of our smaller ordered boundaries in PBEsol, on the same structures and by the same formula. Of those, 95 had a guest, and 183 were drawn at random. It gave no result on 2 more. Our DFT code's whole resistance differed from SIESTA's by a median 1.3%, and by at most 20%. In seven null tests, in which the guest was the host's own atom in a shaken supercell, the resistance came within 1.5% of the clean boundary's, and our margin for a real change is twice that. Without the refined run, what the guests add in the main method moved by a median 0.2% of the clean boundary's resistance, and by at most 3%, in 51 cells of 19 cases. A null test at copper's coherent twin was then 3.6% off, so without that run the margin is 7% at a boundary that reflects under a tenth.", "lab_check": "We found no usable measurement of what a known amount of an impurity adds to a boundary's resistance. On elemental metals' clean boundaries this method missed its lab check, as in earlier studies, since real polycrystals resisted up to several times as much.", "the_dilute_site": {"about": "In r²SCAN, PBEsol and RPBE, on r²SCAN's structures, scaled to each method's lattice, at a fixed length and at 0 K. A negative energy favours the boundary over the guest's lowest such site in the bulk. In 20 tests, twice the area moved such an energy by about 0.04 eV on average (3 to 6% of the mean size), and by 0.2 eV at most. The lab check above isn't of these energies.", "sort": "in place of Si", "distance_from_the_boundary's_plane_A": 0.68, "segregation_energy_eV": {"r²SCAN": -1.52, "PBEsol": -1.38, "RPBE": -1.41}}, "by_coverage": [{"guests_per_nm2": 1.37, "guests'_spacing_along_their_rows_and_between_those_A": [8.3, 8.8], "doubts": ["Some of these results are doubtful; see the notes after them."], "results": {"r²SCAN": {"specific_resistance_fOhm_m2": 1.73, "conductance_per_fOhm_m2": 0.3003, "perfect_crystal's_ballistic_conductance_per_fOhm_m2": 0.624, "percent_of_channels_reflected": 51.9, "program's_estimate_of_the_k_sum's_error_in_the_conductance_percent": 0.7}, "PBEsol": {"specific_resistance_fOhm_m2": 1.73, "conductance_per_fOhm_m2": 0.3, "perfect_crystal's_ballistic_conductance_per_fOhm_m2": 0.623, "percent_of_channels_reflected": 51.8, "program's_estimate_of_the_k_sum's_error_in_the_conductance_percent": 0.7}, "LAK": {"specific_resistance_fOhm_m2": 1.7, "conductance_per_fOhm_m2": 0.3037, "perfect_crystal's_ballistic_conductance_per_fOhm_m2": 0.628, "percent_of_channels_reflected": 51.6, "program's_estimate_of_the_k_sum's_error_in_the_conductance_percent": 0.7}}, "clean_boundary's_specific_resistance_fOhm_m2": {"r²SCAN": 1.94, "PBEsol": 1.92, "LAK": 1.91}, "added_resistance_fOhm_m2": {"r²SCAN": -0.21, "PBEsol": -0.19, "LAK": -0.21}, "added_as_percent_of_the_clean": {"r²SCAN": -11, "PBEsol": -10, "LAK": -11}, "agreement": "All 3 methods with a value have it lower the resistance, by 10% to 11%.", "in_r²SCAN": {"guest's_neighbours_within_1.25_times_its_shortest_bonds_A": {"Si": [1.8, 1.87], "Ti": [2.17]}, "widening_over_the_clean_boundary_A": 0.02, "grains'_slide_from_the_start_A": 0.04, "largest_change_in_a_distance_under_3.5_A_from_the_start_A": 0.02, "guest's_Bader_charge_e": -2.53}, "notes_on_the_results": {"doubts": ["In r²SCAN and PBEsol and LAK this cell or the clean one lacks the second, refined self-consistent run, so their difference is less sure."]}}, {"guests_per_nm2": 2.74, "guests'_spacing_along_their_rows_and_between_those_A": [4.9, 7.5], "doubts": ["Some of these results are doubtful; see the notes after them."], "results": {"r²SCAN": {"specific_resistance_fOhm_m2": 2.0, "conductance_per_fOhm_m2": 0.2778, "perfect_crystal's_ballistic_conductance_per_fOhm_m2": 0.624, "percent_of_channels_reflected": 55.5, "program's_estimate_of_the_k_sum's_error_in_the_conductance_percent": 0.7}, "PBEsol": {"specific_resistance_fOhm_m2": 1.97, "conductance_per_fOhm_m2": 0.2796, "perfect_crystal's_ballistic_conductance_per_fOhm_m2": 0.623, "percent_of_channels_reflected": 55.1, "program's_estimate_of_the_k_sum's_error_in_the_conductance_percent": 0.7}, "LAK": {"specific_resistance_fOhm_m2": 1.98, "conductance_per_fOhm_m2": 0.2802, "perfect_crystal's_ballistic_conductance_per_fOhm_m2": 0.628, "percent_of_channels_reflected": 55.4, "program's_estimate_of_the_k_sum's_error_in_the_conductance_percent": 0.7}}, "clean_boundary's_specific_resistance_fOhm_m2": {"r²SCAN": 1.94, "PBEsol": 1.92, "LAK": 1.91}, "added_resistance_fOhm_m2": {"r²SCAN": 0.05, "PBEsol": 0.05, "LAK": 0.07}, "added_as_percent_of_the_clean": {"r²SCAN": 3, "PBEsol": 3, "LAK": 4}, "agreement": "The change is within our margin of 3% in some of the methods.", "in_r²SCAN": {"guest's_neighbours_within_1.25_times_its_shortest_bonds_A": {"Si": [1.81, 1.92], "Ti": [2.08]}, "widening_over_the_clean_boundary_A": 0.02, "grains'_slide_from_the_start_A": 0.04, "largest_change_in_a_distance_under_3.5_A_from_the_start_A": 0.31, "guest's_Bader_charge_e": -2.44}, "notes_on_the_results": {"doubts": ["In r²SCAN and PBEsol and LAK this cell or the clean one lacks the second, refined self-consistent run, so their difference is less sure."]}}], "the_boundary": {"about": "In r²SCAN, for the clean boundary in the periodic bicrystal. A bond joins unlike atoms within 3.47 Å. An atom is disturbed if its neighbours lie, as a root mean square, over a tenth of the shortest bond from their places in either grain.", "lattice_constants_A": [4.779, 8.228, 8.521], "energy_J_m2": 0.543, "excess_volume_A3_per_A2": -0.03, "repeat's_area_A2": 36.6, "the_boundary's_plane_is": "no mirror or glide plane", "disturbed_atoms_per_nm2": 32.8, "net_bonds_missing_per_nm2": 2.7, "shortest_distances_A": {"bicrystal": {"Si–Si": 2.42, "Si–Ti": 2.49, "Ti–Ti": 3.11}, "bulk": {"Si–Si": 2.52, "Si–Ti": 2.55, "Ti–Ti": 3.19}}}, "structure_at_2.74_guests_per_nm2": {"guest's_place_among_the_atoms_between_counted_from_0": 26, "repeat_in_the_plane_A": [[4.885, 0.0, 0.0], [1.3787, 7.4844, 0.0]], "lower_crystal": {"fills_the_heights_below_A": 2.975, "vectors_A": [[-4.885, 0.0, 0.0], [-1.3787, -7.4844, 0.0], [-2.5475, -3.482, 2.2912]], "atoms_A": [["Ti", 2.498, 3.427, 12.426], ["Ti", 3.772, 4.037, 9.562], ["Si", 5.046, 3.913, 5.581], ["Si", 5.046, 5.382, 7.815], ["Si", 3.772, 2.511, 7.243], ["Si", 3.772, 5.564, 11.882]]}, "atoms_between_A": [["Si", 3.876, 4.862, 3.238], ["Ti", 5.045, 2.386, 3.261], ["Si", 2.707, 7.396, 3.297], ["Si", 1.43, 5.995, 4.948], ["Ti", 2.603, 3.517, 4.987], ["Si", 3.77, 1.045, 5.017], ["Si", 1.324, 1.381, 5.523], ["Ti", 3.873, 6.386, 5.546], ["Si", 5.046, 3.906, 5.575], ["Si", 3.775, 2.515, 7.236], ["Ti", 0.052, 0.04, 7.284], ["Si", 2.584, 5.047, 7.285], ["Si", 5.031, 5.39, 7.785], ["Ti", 1.332, 2.903, 7.878], ["Si", 2.503, 0.446, 7.874], ["Si", 2.612, 6.586, 9.53], ["Ti", 3.773, 4.041, 9.534], ["Si", 4.915, 1.526, 9.608], ["Si", 1.375, 4.536, 10.054], ["Ti", 5.032, 6.88, 10.135], ["Si", 2.499, 1.853, 10.206], ["Si", 5.009, 3.155, 11.513], ["Si", 3.712, 5.663, 11.985], ["Ti", 1.057, 0.65, 12.021], ["Si", 1.265, 5.796, 12.302], ["Ti", 2.585, 3.414, 12.433], ["C", 4.628, 2.279, 13.053], ["Ti", 4.836, 4.426, 14.113], ["Si", 3.66, 6.932, 14.163], ["Si", 1.158, 2.052, 14.326], ["Si", 6.053, 6.68, 14.626], ["Ti", 3.572, 1.597, 14.711], ["Si", 2.402, 4.103, 14.888], ["Si", 3.686, 5.543, 16.391], ["Ti", 1.096, 0.487, 16.414], ["Si", 4.805, 2.97, 16.522], ["Ti", 1.234, 5.11, 16.979], ["Si", 2.362, 2.635, 17.01], ["Si", 3.555, 0.109, 17.075], ["Si", 4.83, 1.49, 18.735], ["Ti", 3.661, 3.962, 18.748], ["Si", 2.482, 6.439, 18.77], ["Si", 4.927, 6.102, 19.277], ["Ti", 2.387, 1.091, 19.308], ["Si", 1.219, 3.574, 19.347], ["Si", 2.488, 4.972, 21.0], ["Ti", 6.202, 7.444, 21.029], ["Si", 3.654, 2.437, 21.061], ["Si", 1.212, 2.098, 21.571], ["Ti", 4.927, 4.576, 21.591], ["Si", 3.76, 7.054, 21.629], ["Si", 3.653, 0.963, 23.29], ["Ti", 2.487, 3.444, 23.32], ["Si", 1.317, 5.918, 23.343]], "upper_crystal": {"fills_the_heights_above_A": 23.606, "vectors_A": [[4.885, 0.0, 0.0], [1.3787, 7.4844, 0.0], [2.5475, 3.482, 2.2912]], "atoms_A": [["Ti", 3.759, 4.052, 26.184], ["Ti", 2.485, 3.442, 23.32], ["Si", 1.212, 3.566, 19.339], ["Si", 1.212, 2.096, 21.573], ["Si", 2.485, 4.968, 21.0], ["Si", 2.485, 1.915, 25.64]]}}, "run_times": ["r²SCAN relaxation between two leads, in our DFT code (90 atoms): 16 s on one H200.", "r²SCAN relaxation of a bicrystal and its third vector, in our DFT code, 2 runs (144 atoms): 235 to 300 s each on 32 vCPUs (AMD EPYC 9755, Intel Xeon).", "r²SCAN relaxation between two leads, in our DFT code, 2 runs (90 to 180 atoms): 195 to 473 s each on 32 vCPUs (AMD EPYC 9755).", "r²SCAN transmission in our DFT code, 2 runs (132 to 264 atoms): 894 to 4,457 s each on 32 vCPUs (AMD EPYC).", "PBEsol transmission in our DFT code, 3 runs (132 to 264 atoms): 814 to 2,535 s each on 32 vCPUs (AMD EPYC, Intel Xeon).", "LAK transmission in our DFT code, 3 runs (132 to 264 atoms): 1,183 to 13,443 s each on 32 vCPUs (AMD EPYC, Intel Xeon).", "r²SCAN transmission in our DFT code (132 atoms): 88 s on one H100.", "r²SCAN relaxation of a bicrystal and its third vector, in our DFT code, 2 runs (72 atoms): 118 to 136 s each on 16 vCPUs (Intel Xeon, Intel Xeon Platinum 8375C)."]}